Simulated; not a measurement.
{"series": "XPS shifts: oxygen vacancies in amorphous Ga₂O₃", "what_changes": "the site", "about": "These values are gathered from the members' own records, and the series may have further members that aren't given here. A pair of members is compared in the methods that have both. The methods disagree on it if two put it in opposite orders, each by more than any stated margin, and it's otherwise too close to tell if one is within that margin. Signs are counted likewise. A percentage is null where the mean size is within the margin. Agreement between methods doesn't show that they're right.", "quantities": [{"quantity": "the change from the perfect film in the mean initial-state shift of the O within 4 Å of the defect at charge 0, in eV", "methods_and_checks": ["Plane-wave PAW DFT in VASP 6.6.1, with the potentials In_d, Ga_d_GW, Zn, O and H, at 450 eV, in a periodic amorphous cell of about 72 metal atoms, made self-consistent at the one k-point (¼, ¼, ¼). Each run begins with a rough one in PBEsol, which in a charged cell gives a BRMIX warning, as it starts from neutral atoms. Every run is a single point at a structure that r²SCAN relaxed in our DFT code, in a cell that a learned potential had quenched. A defect's structure is a minimum from a search about one site. It needn't be the lowest there, nor its charge the stable one. The cell has one defect for about 100 O, and a uniform background cancels any charge. Its O are matched to the perfect film's by the least movement, which also names any vacant site, and a distance from the defect is from the nearest of that site and its H. r²SCAN and LAK are meta-GGAs, and HSE06 is a screened hybrid. A shift is a core electron's binding energy, as XPS sees it, less its element's mean in the perfect cell. An initial-state shift has no hole, and is that of the depth of r²SCAN's 1s level, for the metals too. A shift with the hole comes from the cost in total energy of taking an electron from one atom's O 1s, In 3d, Ga 2p or Zn 2p shell and out of the cell, while the valence electrons relax, without spin, and the atoms and the other core electrons are held. That cost less the 1s level's depth is set against its mean over eight O, or two atoms of that metal, drawn at random from the perfect cell, and the difference is added to the initial-state shift. A defect's cell is aligned with the perfect one on the levels of the half of the atoms that lie furthest from the defect. The atoms described are any hydroxyl's O, the nearest metal to any H on metal and, where electrons are trapped, the nearby metal or pair of metals whose spheres gain most s electrons in r²SCAN. Beside an H, those must also match the metals that hold the electrons in our DFT code. If that leaves no O or no metal, the most changed one is added, which is that within 4 Å whose 1s level the defect moves most, up or down. In, Ga and Zn count as bonded to O within 2.65, 2.35 and 2.5 Å, and to H within 2.45, 2.2 and 2.25, and H to O within 1.3. An initial-state shift can have the wrong sign beside a defect: in our first 450 or so defects, r²SCAN's hole added 0.4 to 1.0 eV at a hydroxyl, and took 0.3 to 1.0 eV from a metal with trapped electrons, 0.2 ± 0.1 from a hydride's metal and 0.1 ± 0.2 from an O beside a vacancy. Beside a charged defect that was alone, with no free carriers, the shifts would be roughly 0.2 eV higher for each positive charge and lower for each negative one, which can be 100% of them, and that isn't added. The few drawn atoms leave the zero of the shifts with a hole unsure by about 0.04 eV, or 8% of a shift of 0.5 eV. In five defects' cells, a cutoff of 600 eV or four k-points moved r²SCAN's shifts by at most 0.01 eV, or 2% of their mean size. Between gases, such shifts were within about 5% of those of PySCF with all electrons, though each metal had only two or three gases. No larger cell was tried, and no second code has repeated a film. Against hydroxyls' measured O 1s shifts in eight crystalline hydroxides and oxyhydroxides, r²SCAN's were 14% (0.16 eV) off on average, mostly too small, which passes our bar of 25%. LAK's and HSE06's were 12% off. In amorphous InGaZnO₄, ZnGa₂O₄ and ZnAl₂O₄, seven separations of O 1s from a metal's line, less the same in that metal's own oxide, were 92% (0.23 eV) off in r²SCAN, which misses that bar, though the sources themselves scatter by 0.1 to 0.3 eV. The shifts of metal–metal bonds in GaSe and InSe had the right sign and were 33% too small, but are too few for a test. No shift at a vacancy or a hydride was checked."], "members": [{"member": "cell 1, site 107", "note": "Its form leaves a lasting rearrangement of the film.", "r²SCAN": -0.14}, {"member": "cell 1, site 108", "r²SCAN": 0.07}, {"member": "cell 1, site 178", "r²SCAN": 0.08}, {"member": "cell 1, site 80", "note": "Its form leaves a lasting rearrangement of the film.", "r²SCAN": 0.14}, {"member": "cell 2, site 103", "r²SCAN": -0.11}, {"member": "cell 2, site 114", "r²SCAN": 0.04}, {"member": "cell 2, site 148", "note": "Its form leaves a lasting rearrangement of the film.", "r²SCAN": 0.01}, {"member": "cell 2, site 154", "r²SCAN": 0.04}, {"member": "cell 3, site 104", "r²SCAN": 0.06}, {"member": "cell 3, site 144", "note": "Its form leaves a lasting rearrangement of the film.", "r²SCAN": -0.08}, {"member": "cell 3, site 148", "r²SCAN": 0.0}, {"member": "cell 3, site 165", "r²SCAN": -0.17}, {"member": "cell 4, site 104", "r²SCAN": 0.0}, {"member": "cell 4, site 168", "r²SCAN": 0.0}, {"member": "cell 4, site 179", "r²SCAN": -0.07}, {"note": "Its form leaves a lasting rearrangement of the film. Its form lies over another that a wider search found at its site.", "r²SCAN": 0.15}, {"member": "cell 4, site 93", "r²SCAN": 0.02}, {"member": "cell 5, site 112", "r²SCAN": -0.05}, {"member": "cell 5, site 116", "r²SCAN": 0.08}, {"member": "cell 5, site 136", "note": "Its form leaves a lasting rearrangement of the film.", "r²SCAN": -0.22}, {"member": "cell 5, site 165", "r²SCAN": -0.03}, {"member": "cell 6, site 102", "r²SCAN": -0.01}, {"member": "cell 6, site 112", "r²SCAN": -0.05}, {"member": "cell 6, site 126", "r²SCAN": -0.01}, {"member": "cell 6, site 144", "r²SCAN": -0.14}, {"member": "cell 7, site 131", "r²SCAN": 0.12}, {"member": "cell 7, site 166", "r²SCAN": 0.09}, {"member": "cell 7, site 179", "r²SCAN": 0.04}, {"member": "cell 7, site 75", "r²SCAN": -0.02}, {"member": "cell 8, site 121", "r²SCAN": 0.09}, {"member": "cell 8, site 129", "r²SCAN": 0.06}, {"member": "cell 8, site 156", "r²SCAN": 0.09}, {"member": "cell 8, site 83", "r²SCAN": 0.14}]}, {"quantity": "the change from the perfect film in the number of the cell's O with an initial-state shift of over +0.8 eV at charge 0", "methods_and_checks": ["Plane-wave PAW DFT in VASP 6.6.1, with the potentials In_d, Ga_d_GW, Zn, O and H, at 450 eV, in a periodic amorphous cell of about 72 metal atoms, made self-consistent at the one k-point (¼, ¼, ¼). Each run begins with a rough one in PBEsol, which in a charged cell gives a BRMIX warning, as it starts from neutral atoms. Every run is a single point at a structure that r²SCAN relaxed in our DFT code, in a cell that a learned potential had quenched. A defect's structure is a minimum from a search about one site. It needn't be the lowest there, nor its charge the stable one. The cell has one defect for about 100 O, and a uniform background cancels any charge. Its O are matched to the perfect film's by the least movement, which also names any vacant site, and a distance from the defect is from the nearest of that site and its H. r²SCAN and LAK are meta-GGAs, and HSE06 is a screened hybrid. A shift is a core electron's binding energy, as XPS sees it, less its element's mean in the perfect cell. An initial-state shift has no hole, and is that of the depth of r²SCAN's 1s level, for the metals too. A shift with the hole comes from the cost in total energy of taking an electron from one atom's O 1s, In 3d, Ga 2p or Zn 2p shell and out of the cell, while the valence electrons relax, without spin, and the atoms and the other core electrons are held. That cost less the 1s level's depth is set against its mean over eight O, or two atoms of that metal, drawn at random from the perfect cell, and the difference is added to the initial-state shift. A defect's cell is aligned with the perfect one on the levels of the half of the atoms that lie furthest from the defect. The atoms described are any hydroxyl's O, the nearest metal to any H on metal and, where electrons are trapped, the nearby metal or pair of metals whose spheres gain most s electrons in r²SCAN. Beside an H, those must also match the metals that hold the electrons in our DFT code. If that leaves no O or no metal, the most changed one is added, which is that within 4 Å whose 1s level the defect moves most, up or down. In, Ga and Zn count as bonded to O within 2.65, 2.35 and 2.5 Å, and to H within 2.45, 2.2 and 2.25, and H to O within 1.3. An initial-state shift can have the wrong sign beside a defect: in our first 450 or so defects, r²SCAN's hole added 0.4 to 1.0 eV at a hydroxyl, and took 0.3 to 1.0 eV from a metal with trapped electrons, 0.2 ± 0.1 from a hydride's metal and 0.1 ± 0.2 from an O beside a vacancy. Beside a charged defect that was alone, with no free carriers, the shifts would be roughly 0.2 eV higher for each positive charge and lower for each negative one, which can be 100% of them, and that isn't added. The few drawn atoms leave the zero of the shifts with a hole unsure by about 0.04 eV, or 8% of a shift of 0.5 eV. In five defects' cells, a cutoff of 600 eV or four k-points moved r²SCAN's shifts by at most 0.01 eV, or 2% of their mean size. Between gases, such shifts were within about 5% of those of PySCF with all electrons, though each metal had only two or three gases. No larger cell was tried, and no second code has repeated a film. Against hydroxyls' measured O 1s shifts in eight crystalline hydroxides and oxyhydroxides, r²SCAN's were 14% (0.16 eV) off on average, mostly too small, which passes our bar of 25%. LAK's and HSE06's were 12% off. In amorphous InGaZnO₄, ZnGa₂O₄ and ZnAl₂O₄, seven separations of O 1s from a metal's line, less the same in that metal's own oxide, were 92% (0.23 eV) off in r²SCAN, which misses that bar, though the sources themselves scatter by 0.1 to 0.3 eV. The shifts of metal–metal bonds in GaSe and InSe had the right sign and were 33% too small, but are too few for a test. No shift at a vacancy or a hydride was checked."], "members": [{"member": "cell 1, site 107", "note": "Its form leaves a lasting rearrangement of the film.", "r²SCAN": 1.0}, {"member": "cell 1, site 108", "r²SCAN": 1.0}, {"member": "cell 1, site 178", "r²SCAN": 1.0}, {"member": "cell 1, site 80", "note": "Its form leaves a lasting rearrangement of the film.", "r²SCAN": 1.0}, {"member": "cell 2, site 103", "r²SCAN": -1.0}, {"member": "cell 2, site 114", "r²SCAN": 1.0}, {"member": "cell 2, site 148", "note": "Its form leaves a lasting rearrangement of the film.", "r²SCAN": 1.0}, {"member": "cell 2, site 154", "r²SCAN": -1.0}, {"member": "cell 3, site 104", "r²SCAN": 1.0}, {"member": "cell 3, site 144", "note": "Its form leaves a lasting rearrangement of the film.", "r²SCAN": 1.0}, {"member": "cell 3, site 148", "r²SCAN": 0.0}, {"member": "cell 3, site 165", "r²SCAN": 0.0}, {"member": "cell 4, site 104", "r²SCAN": 0.0}, {"member": "cell 4, site 168", "r²SCAN": -1.0}, {"member": "cell 4, site 179", "r²SCAN": 1.0}, {"note": "Its form leaves a lasting rearrangement of the film. Its form lies over another that a wider search found at its site.", "r²SCAN": 0.0}, {"member": "cell 4, site 93", "r²SCAN": -1.0}, {"member": "cell 5, site 112", "r²SCAN": 0.0}, {"member": "cell 5, site 116", "r²SCAN": -1.0}, {"member": "cell 5, site 136", "note": "Its form leaves a lasting rearrangement of the film.", "r²SCAN": 0.0}, {"member": "cell 5, site 165", "r²SCAN": 0.0}, {"member": "cell 6, site 102", "r²SCAN": 0.0}, {"member": "cell 6, site 112", "r²SCAN": 2.0}, {"member": "cell 6, site 126", "r²SCAN": 0.0}, {"member": "cell 6, site 144", "r²SCAN": 0.0}, {"member": "cell 7, site 131", "r²SCAN": -1.0}, {"member": "cell 7, site 166", "r²SCAN": 1.0}, {"member": "cell 7, site 179", "r²SCAN": -2.0}, {"member": "cell 7, site 75", "r²SCAN": 2.0}, {"member": "cell 8, site 121", "r²SCAN": 0.0}, {"member": "cell 8, site 129", "r²SCAN": 0.0}, {"member": "cell 8, site 156", "r²SCAN": 1.0}, {"member": "cell 8, site 83", "r²SCAN": 2.0}]}, {"quantity": "the change from the perfect film in the mean initial-state shift of the O within 4 Å of the defect at charge +2, in eV", "methods_and_checks": ["Plane-wave PAW DFT in VASP 6.6.1, with the potentials In_d, Ga_d_GW, Zn, O and H, at 450 eV, in a periodic amorphous cell of about 72 metal atoms, made self-consistent at the one k-point (¼, ¼, ¼). Each run begins with a rough one in PBEsol, which in a charged cell gives a BRMIX warning, as it starts from neutral atoms. Every run is a single point at a structure that r²SCAN relaxed in our DFT code, in a cell that a learned potential had quenched. A defect's structure is a minimum from a search about one site. It needn't be the lowest there, nor its charge the stable one. The cell has one defect for about 100 O, and a uniform background cancels any charge. Its O are matched to the perfect film's by the least movement, which also names any vacant site, and a distance from the defect is from the nearest of that site and its H. r²SCAN and LAK are meta-GGAs, and HSE06 is a screened hybrid. A shift is a core electron's binding energy, as XPS sees it, less its element's mean in the perfect cell. An initial-state shift has no hole, and is that of the depth of r²SCAN's 1s level, for the metals too. A shift with the hole comes from the cost in total energy of taking an electron from one atom's O 1s, In 3d, Ga 2p or Zn 2p shell and out of the cell, while the valence electrons relax, without spin, and the atoms and the other core electrons are held. That cost less the 1s level's depth is set against its mean over eight O, or two atoms of that metal, drawn at random from the perfect cell, and the difference is added to the initial-state shift. A defect's cell is aligned with the perfect one on the levels of the half of the atoms that lie furthest from the defect. The atoms described are any hydroxyl's O, the nearest metal to any H on metal and, where electrons are trapped, the nearby metal or pair of metals whose spheres gain most s electrons in r²SCAN. Beside an H, those must also match the metals that hold the electrons in our DFT code. If that leaves no O or no metal, the most changed one is added, which is that within 4 Å whose 1s level the defect moves most, up or down. In, Ga and Zn count as bonded to O within 2.65, 2.35 and 2.5 Å, and to H within 2.45, 2.2 and 2.25, and H to O within 1.3. An initial-state shift can have the wrong sign beside a defect: in our first 450 or so defects, r²SCAN's hole added 0.4 to 1.0 eV at a hydroxyl, and took 0.3 to 1.0 eV from a metal with trapped electrons, 0.2 ± 0.1 from a hydride's metal and 0.1 ± 0.2 from an O beside a vacancy. Beside a charged defect that was alone, with no free carriers, the shifts would be roughly 0.2 eV higher for each positive charge and lower for each negative one, which can be 100% of them, and that isn't added. The few drawn atoms leave the zero of the shifts with a hole unsure by about 0.04 eV, or 8% of a shift of 0.5 eV. In five defects' cells, a cutoff of 600 eV or four k-points moved r²SCAN's shifts by at most 0.01 eV, or 2% of their mean size. Between gases, such shifts were within about 5% of those of PySCF with all electrons, though each metal had only two or three gases. No larger cell was tried, and no second code has repeated a film. Against hydroxyls' measured O 1s shifts in eight crystalline hydroxides and oxyhydroxides, r²SCAN's were 14% (0.16 eV) off on average, mostly too small, which passes our bar of 25%. LAK's and HSE06's were 12% off. In amorphous InGaZnO₄, ZnGa₂O₄ and ZnAl₂O₄, seven separations of O 1s from a metal's line, less the same in that metal's own oxide, were 92% (0.23 eV) off in r²SCAN, which misses that bar, though the sources themselves scatter by 0.1 to 0.3 eV. The shifts of metal–metal bonds in GaSe and InSe had the right sign and were 33% too small, but are too few for a test. No shift at a vacancy or a hydride was checked."], "members": [{"member": "cell 1, site 107", "r²SCAN": 0.27}, {"member": "cell 1, site 108", "note": "Its form lies over another that a wider search found at its site.", "r²SCAN": 0.15}, {"member": "cell 1, site 178", "r²SCAN": 0.14}, {"member": "cell 1, site 80", "note": "Its form lies over another that a wider search found at its site.", "r²SCAN": 0.12}, {"member": "cell 1, site 80, from a later search", "note": "Its form leaves a lasting rearrangement of the film.", "r²SCAN": 0.24}, {"member": "cell 2, site 103", "note": "Its form lies over another that a wider search found at its site.", "r²SCAN": 0.35}, {"member": "cell 2, site 103, from a later search", "r²SCAN": 0.22}, {"member": "cell 2, site 114", "r²SCAN": 0.33}, {"member": "cell 2, site 148", "r²SCAN": 0.25}, {"member": "cell 2, site 154", "r²SCAN": 0.46}, {"member": "cell 3, site 104", "note": "Its form leaves a lasting rearrangement of the film.", "r²SCAN": 0.21}, {"member": "cell 3, site 144", "note": "Its form leaves a lasting rearrangement of the film. Its form lies over another that a wider search found at its site. Its form relaxes to another structure in HSE06.", "r²SCAN": 0.1}, {"member": "cell 3, site 144, from a later search", "note": "Its form leaves a lasting rearrangement of the film.", "r²SCAN": 0.02}, {"member": "cell 3, site 148", "note": "Its form leaves a lasting rearrangement of the film.", "r²SCAN": 0.0}, {"member": "cell 3, site 165", "r²SCAN": 0.27}, {"member": "cell 4, site 104", "note": "Its form leaves a lasting rearrangement of the film. Its form lies over another that a wider search found at its site.", "r²SCAN": 0.35}, {"note": "Its form leaves a lasting rearrangement of the film. Its form relaxes to another structure in HSE06."}, {"member": "cell 4, site 168", "note": "Its form leaves a lasting rearrangement of the film.", "r²SCAN": 0.12}, {"member": "cell 4, site 179", "note": "Its form leaves a lasting rearrangement of the film.", "r²SCAN": 0.13}, {"member": "cell 4, site 93", "r²SCAN": 0.36}, {"member": "cell 5, site 112", "r²SCAN": 0.46}, {"member": "cell 5, site 116", "note": "Its form lies over another that a wider search found at its site."}, {"note": "Its form lies over another that a wider search found at its site."}, {"member": "cell 5, site 136", "r²SCAN": 0.31}, {"member": "cell 5, site 165", "r²SCAN": 0.46}, {"member": "cell 6, site 102", "r²SCAN": 0.21}, {"member": "cell 6, site 112", "note": "Its form lies over another that a wider search found at its site.", "r²SCAN": 0.32}, {"note": "Its form leaves a lasting rearrangement of the film. Its form lies over another that a wider search found at its site."}, {"member": "cell 6, site 126", "r²SCAN": 0.36}, {"member": "cell 6, site 144", "note": "Its form leaves a lasting rearrangement of the film. Its form lies over another that a wider search found at its site.", "r²SCAN": 0.14}, {"member": "cell 6, site 144, from a later search", "r²SCAN": 0.04}, {"member": "cell 7, site 131", "note": "Its form leaves a lasting rearrangement of the film.", "r²SCAN": 0.18}, {"member": "cell 7, site 166", "note": "Its form leaves a lasting rearrangement of the film.", "r²SCAN": 0.11}, {"member": "cell 7, site 179", "note": "Its form leaves a lasting rearrangement of the film."}, {"member": "cell 7, site 75", "note": "Its form leaves a lasting rearrangement of the film.", "r²SCAN": 0.08}, {"member": "cell 8, site 121", "r²SCAN": 0.48}, {"member": "cell 8, site 129", "r²SCAN": 0.46}, {"member": "cell 8, site 156", "r²SCAN": -0.11}, {"member": "cell 8, site 83", "r²SCAN": 0.05}]}, {"quantity": "the change from the perfect film in the number of the cell's O with an initial-state shift of over +0.8 eV at charge +2", "methods_and_checks": ["Plane-wave PAW DFT in VASP 6.6.1, with the potentials In_d, Ga_d_GW, Zn, O and H, at 450 eV, in a periodic amorphous cell of about 72 metal atoms, made self-consistent at the one k-point (¼, ¼, ¼). Each run begins with a rough one in PBEsol, which in a charged cell gives a BRMIX warning, as it starts from neutral atoms. Every run is a single point at a structure that r²SCAN relaxed in our DFT code, in a cell that a learned potential had quenched. A defect's structure is a minimum from a search about one site. It needn't be the lowest there, nor its charge the stable one. The cell has one defect for about 100 O, and a uniform background cancels any charge. Its O are matched to the perfect film's by the least movement, which also names any vacant site, and a distance from the defect is from the nearest of that site and its H. r²SCAN and LAK are meta-GGAs, and HSE06 is a screened hybrid. A shift is a core electron's binding energy, as XPS sees it, less its element's mean in the perfect cell. An initial-state shift has no hole, and is that of the depth of r²SCAN's 1s level, for the metals too. A shift with the hole comes from the cost in total energy of taking an electron from one atom's O 1s, In 3d, Ga 2p or Zn 2p shell and out of the cell, while the valence electrons relax, without spin, and the atoms and the other core electrons are held. That cost less the 1s level's depth is set against its mean over eight O, or two atoms of that metal, drawn at random from the perfect cell, and the difference is added to the initial-state shift. A defect's cell is aligned with the perfect one on the levels of the half of the atoms that lie furthest from the defect. The atoms described are any hydroxyl's O, the nearest metal to any H on metal and, where electrons are trapped, the nearby metal or pair of metals whose spheres gain most s electrons in r²SCAN. Beside an H, those must also match the metals that hold the electrons in our DFT code. If that leaves no O or no metal, the most changed one is added, which is that within 4 Å whose 1s level the defect moves most, up or down. In, Ga and Zn count as bonded to O within 2.65, 2.35 and 2.5 Å, and to H within 2.45, 2.2 and 2.25, and H to O within 1.3. An initial-state shift can have the wrong sign beside a defect: in our first 450 or so defects, r²SCAN's hole added 0.4 to 1.0 eV at a hydroxyl, and took 0.3 to 1.0 eV from a metal with trapped electrons, 0.2 ± 0.1 from a hydride's metal and 0.1 ± 0.2 from an O beside a vacancy. Beside a charged defect that was alone, with no free carriers, the shifts would be roughly 0.2 eV higher for each positive charge and lower for each negative one, which can be 100% of them, and that isn't added. The few drawn atoms leave the zero of the shifts with a hole unsure by about 0.04 eV, or 8% of a shift of 0.5 eV. In five defects' cells, a cutoff of 600 eV or four k-points moved r²SCAN's shifts by at most 0.01 eV, or 2% of their mean size. Between gases, such shifts were within about 5% of those of PySCF with all electrons, though each metal had only two or three gases. No larger cell was tried, and no second code has repeated a film. Against hydroxyls' measured O 1s shifts in eight crystalline hydroxides and oxyhydroxides, r²SCAN's were 14% (0.16 eV) off on average, mostly too small, which passes our bar of 25%. LAK's and HSE06's were 12% off. In amorphous InGaZnO₄, ZnGa₂O₄ and ZnAl₂O₄, seven separations of O 1s from a metal's line, less the same in that metal's own oxide, were 92% (0.23 eV) off in r²SCAN, which misses that bar, though the sources themselves scatter by 0.1 to 0.3 eV. The shifts of metal–metal bonds in GaSe and InSe had the right sign and were 33% too small, but are too few for a test. No shift at a vacancy or a hydride was checked."], "members": [{"member": "cell 1, site 107", "r²SCAN": 4.0}, {"member": "cell 1, site 108", "note": "Its form lies over another that a wider search found at its site.", "r²SCAN": 2.0}, {"member": "cell 1, site 178", "r²SCAN": 0.0}, {"member": "cell 1, site 80", "note": "Its form lies over another that a wider search found at its site.", "r²SCAN": 2.0}, {"member": "cell 1, site 80, from a later search", "note": "Its form leaves a lasting rearrangement of the film.", "r²SCAN": 5.0}, {"member": "cell 2, site 103", "note": "Its form lies over another that a wider search found at its site.", "r²SCAN": -1.0}, {"member": "cell 2, site 103, from a later search", "r²SCAN": -1.0}, {"member": "cell 2, site 114", "r²SCAN": 5.0}, {"member": "cell 2, site 148", "r²SCAN": 3.0}, {"member": "cell 2, site 154", "r²SCAN": 0.0}, {"member": "cell 3, site 104", "note": "Its form leaves a lasting rearrangement of the film.", "r²SCAN": 1.0}, {"member": "cell 3, site 144", "note": "Its form leaves a lasting rearrangement of the film. Its form lies over another that a wider search found at its site. Its form relaxes to another structure in HSE06.", "r²SCAN": 1.0}, {"member": "cell 3, site 144, from a later search", "note": "Its form leaves a lasting rearrangement of the film.", "r²SCAN": 1.0}, {"member": "cell 3, site 148", "note": "Its form leaves a lasting rearrangement of the film.", "r²SCAN": 2.0}, {"member": "cell 3, site 165", "r²SCAN": 1.0}, {"member": "cell 4, site 104", "note": "Its form leaves a lasting rearrangement of the film. Its form lies over another that a wider search found at its site.", "r²SCAN": 0.0}, {"note": "Its form leaves a lasting rearrangement of the film. Its form relaxes to another structure in HSE06.", "r²SCAN": -2.0}, {"member": "cell 4, site 168", "note": "Its form leaves a lasting rearrangement of the film.", "r²SCAN": 0.0}, {"member": "cell 4, site 179", "note": "Its form leaves a lasting rearrangement of the film.", "r²SCAN": 0.0}, {"member": "cell 4, site 93", "r²SCAN": 1.0}, {"member": "cell 5, site 112", "r²SCAN": 6.0}, {"member": "cell 5, site 116", "note": "Its form lies over another that a wider search found at its site.", "r²SCAN": 2.0}, {"note": "Its form lies over another that a wider search found at its site.", "r²SCAN": 4.0}, {"member": "cell 5, site 136", "r²SCAN": 2.0}, {"member": "cell 5, site 165", "r²SCAN": 2.0}, {"member": "cell 6, site 102", "r²SCAN": 0.0}, {"member": "cell 6, site 112", "note": "Its form lies over another that a wider search found at its site.", "r²SCAN": 5.0}, {"note": "Its form leaves a lasting rearrangement of the film. Its form lies over another that a wider search found at its site.", "r²SCAN": 6.0}, {"member": "cell 6, site 126", "r²SCAN": 2.0}, {"member": "cell 6, site 144", "note": "Its form leaves a lasting rearrangement of the film. Its form lies over another that a wider search found at its site.", "r²SCAN": 0.0}, {"member": "cell 6, site 144, from a later search", "r²SCAN": 1.0}, {"member": "cell 7, site 131", "note": "Its form leaves a lasting rearrangement of the film.", "r²SCAN": 1.0}, {"member": "cell 7, site 166", "note": "Its form leaves a lasting rearrangement of the film.", "r²SCAN": 2.0}, {"member": "cell 7, site 179", "note": "Its form leaves a lasting rearrangement of the film.", "r²SCAN": 3.0}, {"member": "cell 7, site 75", "note": "Its form leaves a lasting rearrangement of the film.", "r²SCAN": 5.0}, {"member": "cell 8, site 121", "r²SCAN": 3.0}, {"member": "cell 8, site 129", "r²SCAN": 5.0}, {"member": "cell 8, site 156", "r²SCAN": 0.0}, {"member": "cell 8, site 83", "r²SCAN": 3.0}]}, {"quantity": "the Ga 2p shift of a metal with a share of the trapped electrons at charge 0, with the hole, in eV", "methods_and_checks": ["Plane-wave PAW DFT in VASP 6.6.1, with the potentials In_d, Ga_d_GW, Zn, O and H, at 450 eV, in a periodic amorphous cell of about 72 metal atoms, made self-consistent at the one k-point (¼, ¼, ¼). Each run begins with a rough one in PBEsol, which in a charged cell gives a BRMIX warning, as it starts from neutral atoms. Every run is a single point at a structure that r²SCAN relaxed in our DFT code, in a cell that a learned potential had quenched. A defect's structure is a minimum from a search about one site. It needn't be the lowest there, nor its charge the stable one. The cell has one defect for about 100 O, and a uniform background cancels any charge. Its O are matched to the perfect film's by the least movement, which also names any vacant site, and a distance from the defect is from the nearest of that site and its H. r²SCAN and LAK are meta-GGAs, and HSE06 is a screened hybrid. A shift is a core electron's binding energy, as XPS sees it, less its element's mean in the perfect cell. An initial-state shift has no hole, and is that of the depth of r²SCAN's 1s level, for the metals too. A shift with the hole comes from the cost in total energy of taking an electron from one atom's O 1s, In 3d, Ga 2p or Zn 2p shell and out of the cell, while the valence electrons relax, without spin, and the atoms and the other core electrons are held. That cost less the 1s level's depth is set against its mean over eight O, or two atoms of that metal, drawn at random from the perfect cell, and the difference is added to the initial-state shift. A defect's cell is aligned with the perfect one on the levels of the half of the atoms that lie furthest from the defect. The atoms described are any hydroxyl's O, the nearest metal to any H on metal and, where electrons are trapped, the nearby metal or pair of metals whose spheres gain most s electrons in r²SCAN. Beside an H, those must also match the metals that hold the electrons in our DFT code. If that leaves no O or no metal, the most changed one is added, which is that within 4 Å whose 1s level the defect moves most, up or down. In, Ga and Zn count as bonded to O within 2.65, 2.35 and 2.5 Å, and to H within 2.45, 2.2 and 2.25, and H to O within 1.3. An initial-state shift can have the wrong sign beside a defect: in our first 450 or so defects, r²SCAN's hole added 0.4 to 1.0 eV at a hydroxyl, and took 0.3 to 1.0 eV from a metal with trapped electrons, 0.2 ± 0.1 from a hydride's metal and 0.1 ± 0.2 from an O beside a vacancy. Beside a charged defect that was alone, with no free carriers, the shifts would be roughly 0.2 eV higher for each positive charge and lower for each negative one, which can be 100% of them, and that isn't added. The few drawn atoms leave the zero of the shifts with a hole unsure by about 0.04 eV, or 8% of a shift of 0.5 eV. In five defects' cells, a cutoff of 600 eV or four k-points moved r²SCAN's shifts by at most 0.01 eV, or 2% of their mean size. Between gases, such shifts were within about 5% of those of PySCF with all electrons, though each metal had only two or three gases. No larger cell was tried, and no second code has repeated a film. Against hydroxyls' measured O 1s shifts in eight crystalline hydroxides and oxyhydroxides, r²SCAN's were 14% (0.16 eV) off on average, mostly too small, which passes our bar of 25%. LAK's and HSE06's were 12% off. In amorphous InGaZnO₄, ZnGa₂O₄ and ZnAl₂O₄, seven separations of O 1s from a metal's line, less the same in that metal's own oxide, were 92% (0.23 eV) off in r²SCAN, which misses that bar, though the sources themselves scatter by 0.1 to 0.3 eV. The shifts of metal–metal bonds in GaSe and InSe had the right sign and were 33% too small, but are too few for a test. No shift at a vacancy or a hydride was checked."], "members": [{"member": "cell 1, site 107, Ga 44 (3 O)", "note": "Its form leaves a lasting rearrangement of the film.", "r²SCAN": 0.07, "LAK": 0.09, "HSE06": 0.05}, {"member": "cell 1, site 107, Ga 9 (3 O)", "note": "Its form leaves a lasting rearrangement of the film.", "r²SCAN": 0.24, "LAK": 0.29, "HSE06": 0.23}, {"member": "cell 1, site 108, Ga 55 (4 O)", "r²SCAN": 0.03, "LAK": 0.04, "HSE06": -0.01}, {"member": "cell 1, site 108, Ga 56 (3 O)", "r²SCAN": 0.03, "LAK": 0.03, "HSE06": -0.01}, {"member": "cell 1, site 178, Ga 31 (3 O)", "r²SCAN": -0.33, "LAK": -0.33, "HSE06": -0.37}, {"member": "cell 1, site 178, Ga 6 (4 O)", "r²SCAN": -0.25, "LAK": -0.25, "HSE06": -0.29}, {"member": "cell 1, site 80, Ga 18 (3 O)", "note": "Its form leaves a lasting rearrangement of the film.", "r²SCAN": -0.25, "LAK": -0.26, "HSE06": -0.3}, {"member": "cell 1, site 80, Ga 57 (3 O)", "note": "Its form leaves a lasting rearrangement of the film.", "r²SCAN": 0.01, "LAK": 0.02, "HSE06": -0.03}, {"member": "cell 2, site 103, Ga 44 (3 O)", "LAK": -0.65}, {"member": "cell 2, site 103, Ga 64 (5 O)", "HSE06": -0.71}, {"HSE06": -1.01}, {"member": "cell 2, site 148, Ga 19 (3 O)", "note": "Its form leaves a lasting rearrangement of the film.", "r²SCAN": -0.43, "LAK": -0.47, "HSE06": -0.46}, {"member": "cell 2, site 148, Ga 20 (4 O)", "note": "Its form leaves a lasting rearrangement of the film.", "r²SCAN": -0.17, "LAK": -0.18, "HSE06": -0.18}, {"member": "cell 2, site 154, Ga 16 (4 O)", "r²SCAN": -0.36, "LAK": -0.37}, {"member": "cell 2, site 154, Ga 46 (3 O)", "r²SCAN": -0.26, "LAK": -0.29}, {"LAK": -0.36, "HSE06": -0.43}, {"r²SCAN": -0.13, "LAK": -0.12, "HSE06": -0.15}, {"member": "cell 3, site 144, Ga 41 (3 O)", "note": "Its form leaves a lasting rearrangement of the film.", "r²SCAN": -0.49}, {"member": "cell 3, site 144, Ga 58 (3 O)", "note": "Its form leaves a lasting rearrangement of the film.", "r²SCAN": -0.45, "LAK": -0.44, "HSE06": -0.49}, {"member": "cell 3, site 148, Ga 33 (3 O)", "r²SCAN": -0.07, "LAK": -0.05, "HSE06": -0.09}, {"member": "cell 3, site 148, Ga 4 (3 O)", "r²SCAN": -0.2, "LAK": -0.23, "HSE06": -0.21}, {"member": "cell 3, site 165, Ga 54 (4 O)", "r²SCAN": -0.59, "LAK": -0.57, "HSE06": -0.65}, {"member": "cell 3, site 165, Ga 68 (4 O)", "r²SCAN": -0.92, "HSE06": -0.99}, {"r²SCAN": 0.15, "LAK": 0.12, "HSE06": 0.14}, {"r²SCAN": 0.03, "LAK": 0.0, "HSE06": 0.02}, {"member": "cell 4, site 168, Ga 33 (3 O)", "r²SCAN": -0.41, "LAK": -0.43, "HSE06": -0.44}, {"member": "cell 4, site 168, Ga 37 (4 O)", "r²SCAN": -0.42, "LAK": -0.45, "HSE06": -0.46}, {"r²SCAN": -0.08, "LAK": -0.1, "HSE06": -0.1}, {"r²SCAN": -0.37, "LAK": -0.43, "HSE06": -0.41}, {"note": "Its form leaves a lasting rearrangement of the film. Its form lies over another that a wider search found at its site.", "r²SCAN": 0.14, "LAK": 0.11, "HSE06": 0.13}, {"note": "Its form leaves a lasting rearrangement of the film. Its form lies over another that a wider search found at its site.", "r²SCAN": -0.02, "LAK": -0.06, "HSE06": -0.04}, {"member": "cell 4, site 93, Ga 31 (4 O)"}, {"member": "cell 4, site 93, Ga 41 (3 O)", "r²SCAN": -0.84, "LAK": -0.9, "HSE06": -0.89}, {"r²SCAN": -0.07, "LAK": -0.05, "HSE06": -0.08}, {"r²SCAN": -0.35, "LAK": -0.34, "HSE06": -0.37}, {"r²SCAN": 0.01, "LAK": 0.03, "HSE06": -0.01}, {"member": "cell 5, site 136, Ga 36 (4 O)", "note": "Its form leaves a lasting rearrangement of the film.", "r²SCAN": -0.81, "LAK": -0.84, "HSE06": -0.86}, {"member": "cell 5, site 136, Ga 60 (3 O)", "note": "Its form leaves a lasting rearrangement of the film.", "r²SCAN": -0.66}, {"member": "cell 5, site 165, Ga 20 (4 O)", "r²SCAN": -0.86, "LAK": -0.91}, {"member": "cell 5, site 165, Ga 4 (4 O)", "r²SCAN": -0.79, "LAK": -0.77, "HSE06": -0.86}, {"member": "cell 6, site 102, Ga 19 (3 O)", "r²SCAN": -0.55, "HSE06": -0.59}, {"r²SCAN": -0.31, "LAK": -0.32, "HSE06": -0.32}, {"r²SCAN": -0.17, "LAK": -0.16, "HSE06": -0.17}, {"member": "cell 6, site 126, Ga 45 (4 O)"}, {"member": "cell 6, site 126, Ga 49 (3 O)"}, {"member": "cell 6, site 144, Ga 17 (4 O)", "r²SCAN": -0.37, "HSE06": -0.4}, {"member": "cell 6, site 144, Ga 43 (3 O)", "r²SCAN": -0.86, "LAK": -0.91, "HSE06": -0.89}, {"member": "cell 7, site 131, Ga 19 (3 O)", "r²SCAN": 0.04, "LAK": 0.05, "HSE06": 0.0}, {"member": "cell 7, site 131, Ga 39 (3 O)", "r²SCAN": -0.53, "LAK": -0.58, "HSE06": -0.57}, {"member": "cell 7, site 166, Ga 64 (3 O)", "LAK": -0.42, "HSE06": -0.43}, {"member": "cell 7, site 166, Ga 7 (3 O)", "r²SCAN": -0.55, "LAK": -0.6, "HSE06": -0.59}, {"member": "cell 7, site 75, Ga 26 (3 O)", "r²SCAN": -0.09, "LAK": -0.1, "HSE06": -0.12}, {"member": "cell 7, site 75, Ga 33 (3 O)", "r²SCAN": -0.31, "LAK": -0.33, "HSE06": -0.33}, {"member": "cell 8, site 121, Ga 30 (5 O)", "LAK": -0.53, "HSE06": -0.57}, {"member": "cell 8, site 121, Ga 34 (3 O)", "r²SCAN": -0.55, "LAK": -0.55, "HSE06": -0.58}, {"member": "cell 8, site 129, Ga 38 (3 O)", "r²SCAN": -0.88, "LAK": -0.87, "HSE06": -0.94}, {"member": "cell 8, site 156, Ga 14 (3 O)", "r²SCAN": -0.22, "LAK": -0.24, "HSE06": -0.24}, {"member": "cell 8, site 156, Ga 56 (3 O)", "r²SCAN": -0.45, "LAK": -0.48, "HSE06": -0.49}, {"member": "cell 8, site 83, Ga 10 (3 O)", "r²SCAN": -0.02, "LAK": -0.04, "HSE06": -0.03}, {"member": "cell 8, site 83, Ga 55 (3 O)", "r²SCAN": -0.36}]}, {"quantity": "the Ga 2p shift of the most changed metal within 4 Å at charge +2, with the hole, in eV", "methods_and_checks": ["Plane-wave PAW DFT in VASP 6.6.1, with the potentials In_d, Ga_d_GW, Zn, O and H, at 450 eV, in a periodic amorphous cell of about 72 metal atoms, made self-consistent at the one k-point (¼, ¼, ¼). Each run begins with a rough one in PBEsol, which in a charged cell gives a BRMIX warning, as it starts from neutral atoms. Every run is a single point at a structure that r²SCAN relaxed in our DFT code, in a cell that a learned potential had quenched. A defect's structure is a minimum from a search about one site. It needn't be the lowest there, nor its charge the stable one. The cell has one defect for about 100 O, and a uniform background cancels any charge. Its O are matched to the perfect film's by the least movement, which also names any vacant site, and a distance from the defect is from the nearest of that site and its H. r²SCAN and LAK are meta-GGAs, and HSE06 is a screened hybrid. A shift is a core electron's binding energy, as XPS sees it, less its element's mean in the perfect cell. An initial-state shift has no hole, and is that of the depth of r²SCAN's 1s level, for the metals too. A shift with the hole comes from the cost in total energy of taking an electron from one atom's O 1s, In 3d, Ga 2p or Zn 2p shell and out of the cell, while the valence electrons relax, without spin, and the atoms and the other core electrons are held. That cost less the 1s level's depth is set against its mean over eight O, or two atoms of that metal, drawn at random from the perfect cell, and the difference is added to the initial-state shift. A defect's cell is aligned with the perfect one on the levels of the half of the atoms that lie furthest from the defect. The atoms described are any hydroxyl's O, the nearest metal to any H on metal and, where electrons are trapped, the nearby metal or pair of metals whose spheres gain most s electrons in r²SCAN. Beside an H, those must also match the metals that hold the electrons in our DFT code. If that leaves no O or no metal, the most changed one is added, which is that within 4 Å whose 1s level the defect moves most, up or down. In, Ga and Zn count as bonded to O within 2.65, 2.35 and 2.5 Å, and to H within 2.45, 2.2 and 2.25, and H to O within 1.3. An initial-state shift can have the wrong sign beside a defect: in our first 450 or so defects, r²SCAN's hole added 0.4 to 1.0 eV at a hydroxyl, and took 0.3 to 1.0 eV from a metal with trapped electrons, 0.2 ± 0.1 from a hydride's metal and 0.1 ± 0.2 from an O beside a vacancy. Beside a charged defect that was alone, with no free carriers, the shifts would be roughly 0.2 eV higher for each positive charge and lower for each negative one, which can be 100% of them, and that isn't added. The few drawn atoms leave the zero of the shifts with a hole unsure by about 0.04 eV, or 8% of a shift of 0.5 eV. In five defects' cells, a cutoff of 600 eV or four k-points moved r²SCAN's shifts by at most 0.01 eV, or 2% of their mean size. Between gases, such shifts were within about 5% of those of PySCF with all electrons, though each metal had only two or three gases. No larger cell was tried, and no second code has repeated a film. Against hydroxyls' measured O 1s shifts in eight crystalline hydroxides and oxyhydroxides, r²SCAN's were 14% (0.16 eV) off on average, mostly too small, which passes our bar of 25%. LAK's and HSE06's were 12% off. In amorphous InGaZnO₄, ZnGa₂O₄ and ZnAl₂O₄, seven separations of O 1s from a metal's line, less the same in that metal's own oxide, were 92% (0.23 eV) off in r²SCAN, which misses that bar, though the sources themselves scatter by 0.1 to 0.3 eV. The shifts of metal–metal bonds in GaSe and InSe had the right sign and were 33% too small, but are too few for a test. No shift at a vacancy or a hydride was checked."], "members": [{"member": "cell 1, site 107, Ga 59 (4 O)", "LAK": 0.79, "HSE06": 0.79}, {"member": "cell 1, site 108, Ga 33 (4 O)", "note": "Its form lies over another that a wider search found at its site.", "r²SCAN": 0.6, "LAK": 0.58}, {"member": "cell 1, site 178, Ga 6 (4 O)", "r²SCAN": 0.19, "LAK": 0.16, "HSE06": 0.19}, {"member": "cell 1, site 80, Ga 45 (4 O)", "note": "Its form lies over another that a wider search found at its site.", "r²SCAN": 0.55, "LAK": 0.59}, {"member": "cell 1, site 80, from a later search, Ga 57 (5 O)", "note": "Its form leaves a lasting rearrangement of the film.", "r²SCAN": 0.46, "LAK": 0.5, "HSE06": 0.47}, {"member": "cell 2, site 103, Ga 18 (4 O)", "note": "Its form lies over another that a wider search found at its site.", "r²SCAN": 0.41, "LAK": 0.43, "HSE06": 0.44}, {"member": "cell 2, site 103, from a later search, Ga 54 (5 O)", "r²SCAN": 0.18, "LAK": 0.2, "HSE06": 0.19}, {"r²SCAN": 0.44, "LAK": 0.43, "HSE06": 0.49}, {"member": "cell 2, site 148, Ga 20 (4 O)", "r²SCAN": 1.11, "LAK": 1.13, "HSE06": 1.2}, {"member": "cell 2, site 154, Ga 16 (5 O)"}, {"note": "Its form leaves a lasting rearrangement of the film.", "r²SCAN": 0.18, "LAK": 0.22, "HSE06": 0.2}, {"member": "cell 3, site 144, Ga 25 (4 O)", "note": "Its form leaves a lasting rearrangement of the film. Its form lies over another that a wider search found at its site. Its form relaxes to another structure in HSE06.", "r²SCAN": 0.4, "LAK": 0.36, "HSE06": 0.42}, {"member": "cell 3, site 144, from a later search, Ga 60 (5 O)", "note": "Its form leaves a lasting rearrangement of the film.", "r²SCAN": 0.26, "LAK": 0.31, "HSE06": 0.27}, {"member": "cell 3, site 148, Ga 23 (6 O)", "note": "Its form leaves a lasting rearrangement of the film.", "r²SCAN": -0.83, "LAK": -0.8, "HSE06": -0.87}, {"member": "cell 3, site 165, Ga 68 (4 O)", "r²SCAN": 0.18, "LAK": 0.17, "HSE06": 0.19}, {"note": "Its form leaves a lasting rearrangement of the film. Its form lies over another that a wider search found at its site.", "LAK": 0.37, "HSE06": 0.41}, {"note": "Its form leaves a lasting rearrangement of the film. Its form relaxes to another structure in HSE06."}, {"member": "cell 4, site 168, Ga 33 (4 O)", "note": "Its form leaves a lasting rearrangement of the film.", "LAK": 0.74, "HSE06": 0.85}, {"note": "Its form leaves a lasting rearrangement of the film.", "r²SCAN": 1.15, "LAK": 1.12}, {"member": "cell 4, site 93, Ga 1 (5 O)", "r²SCAN": 0.29, "LAK": 0.26, "HSE06": 0.3}, {"r²SCAN": 0.75}, {"note": "Its form lies over another that a wider search found at its site.", "r²SCAN": -0.01, "LAK": -0.02, "HSE06": -0.03}, {"note": "Its form lies over another that a wider search found at its site.", "HSE06": 0.7}, {"member": "cell 5, site 136, Ga 70 (4 O)", "r²SCAN": 0.17, "LAK": 0.17, "HSE06": 0.17}, {"member": "cell 5, site 165, Ga 4 (4 O)", "r²SCAN": 0.7, "LAK": 0.73, "HSE06": 0.74}, {"member": "cell 6, site 102, Ga 19 (5 O)", "r²SCAN": 0.35}, {"note": "Its form lies over another that a wider search found at its site.", "r²SCAN": 0.61, "LAK": 0.61, "HSE06": 0.66}, {"note": "Its form leaves a lasting rearrangement of the film. Its form lies over another that a wider search found at its site."}, {"member": "cell 6, site 126, Ga 45 (4 O)", "LAK": 0.59, "HSE06": 0.69}, {"member": "cell 6, site 144, Ga 44 (5 O)", "note": "Its form leaves a lasting rearrangement of the film. Its form lies over another that a wider search found at its site.", "r²SCAN": 0.14, "LAK": 0.15, "HSE06": 0.17}, {"member": "cell 6, site 144, from a later search, Ga 44 (5 O)", "r²SCAN": 0.27, "HSE06": 0.3}, {"member": "cell 7, site 131, Ga 43 (5 O)", "note": "Its form leaves a lasting rearrangement of the film.", "r²SCAN": 0.69, "LAK": 0.75, "HSE06": 0.73}, {"member": "cell 7, site 166, Ga 34 (4 O)", "note": "Its form leaves a lasting rearrangement of the film.", "r²SCAN": -0.35, "HSE06": -0.36}, {"note": "Its form leaves a lasting rearrangement of the film."}, {"member": "cell 7, site 75, Ga 26 (4 O)", "note": "Its form leaves a lasting rearrangement of the film.", "LAK": 0.71, "HSE06": 0.73}, {"member": "cell 8, site 121, Ga 47 (5 O)", "LAK": 0.6, "HSE06": 0.58}, {"member": "cell 8, site 129, Ga 16 (4 O)", "r²SCAN": 0.63, "LAK": 0.61, "HSE06": 0.68}, {"member": "cell 8, site 156, Ga 67 (5 O)", "r²SCAN": -0.07, "LAK": -0.03, "HSE06": -0.06}, {"member": "cell 8, site 83, Ga 59 (4 O)", "r²SCAN": 0.66, "LAK": 0.65, "HSE06": 0.71}]}, {"quantity": "the O 1s shift of the most changed O within 4 Å at charge +2, with the hole, in eV", "methods_and_checks": ["Plane-wave PAW DFT in VASP 6.6.1, with the potentials In_d, Ga_d_GW, Zn, O and H, at 450 eV, in a periodic amorphous cell of about 72 metal atoms, made self-consistent at the one k-point (¼, ¼, ¼). Each run begins with a rough one in PBEsol, which in a charged cell gives a BRMIX warning, as it starts from neutral atoms. Every run is a single point at a structure that r²SCAN relaxed in our DFT code, in a cell that a learned potential had quenched. A defect's structure is a minimum from a search about one site. It needn't be the lowest there, nor its charge the stable one. The cell has one defect for about 100 O, and a uniform background cancels any charge. Its O are matched to the perfect film's by the least movement, which also names any vacant site, and a distance from the defect is from the nearest of that site and its H. r²SCAN and LAK are meta-GGAs, and HSE06 is a screened hybrid. A shift is a core electron's binding energy, as XPS sees it, less its element's mean in the perfect cell. An initial-state shift has no hole, and is that of the depth of r²SCAN's 1s level, for the metals too. A shift with the hole comes from the cost in total energy of taking an electron from one atom's O 1s, In 3d, Ga 2p or Zn 2p shell and out of the cell, while the valence electrons relax, without spin, and the atoms and the other core electrons are held. That cost less the 1s level's depth is set against its mean over eight O, or two atoms of that metal, drawn at random from the perfect cell, and the difference is added to the initial-state shift. A defect's cell is aligned with the perfect one on the levels of the half of the atoms that lie furthest from the defect. The atoms described are any hydroxyl's O, the nearest metal to any H on metal and, where electrons are trapped, the nearby metal or pair of metals whose spheres gain most s electrons in r²SCAN. Beside an H, those must also match the metals that hold the electrons in our DFT code. If that leaves no O or no metal, the most changed one is added, which is that within 4 Å whose 1s level the defect moves most, up or down. In, Ga and Zn count as bonded to O within 2.65, 2.35 and 2.5 Å, and to H within 2.45, 2.2 and 2.25, and H to O within 1.3. An initial-state shift can have the wrong sign beside a defect: in our first 450 or so defects, r²SCAN's hole added 0.4 to 1.0 eV at a hydroxyl, and took 0.3 to 1.0 eV from a metal with trapped electrons, 0.2 ± 0.1 from a hydride's metal and 0.1 ± 0.2 from an O beside a vacancy. Beside a charged defect that was alone, with no free carriers, the shifts would be roughly 0.2 eV higher for each positive charge and lower for each negative one, which can be 100% of them, and that isn't added. The few drawn atoms leave the zero of the shifts with a hole unsure by about 0.04 eV, or 8% of a shift of 0.5 eV. In five defects' cells, a cutoff of 600 eV or four k-points moved r²SCAN's shifts by at most 0.01 eV, or 2% of their mean size. Between gases, such shifts were within about 5% of those of PySCF with all electrons, though each metal had only two or three gases. No larger cell was tried, and no second code has repeated a film. Against hydroxyls' measured O 1s shifts in eight crystalline hydroxides and oxyhydroxides, r²SCAN's were 14% (0.16 eV) off on average, mostly too small, which passes our bar of 25%. LAK's and HSE06's were 12% off. In amorphous InGaZnO₄, ZnGa₂O₄ and ZnAl₂O₄, seven separations of O 1s from a metal's line, less the same in that metal's own oxide, were 92% (0.23 eV) off in r²SCAN, which misses that bar, though the sources themselves scatter by 0.1 to 0.3 eV. The shifts of metal–metal bonds in GaSe and InSe had the right sign and were 33% too small, but are too few for a test. No shift at a vacancy or a hydride was checked."], "members": [{"member": "cell 1, site 107, O 76 (Ga3)", "r²SCAN": 0.71, "LAK": 0.74}, {"note": "Its form lies over another that a wider search found at its site.", "r²SCAN": 0.3, "LAK": 0.31, "HSE06": 0.32}, {"member": "cell 1, site 178, O 157 (Ga3)", "r²SCAN": 0.37}, {"member": "cell 1, site 80, O 146 (Ga3)", "note": "Its form lies over another that a wider search found at its site.", "r²SCAN": 0.8, "LAK": 0.85, "HSE06": 0.83}, {"member": "cell 1, site 80, from a later search, O 164 (Ga3)", "note": "Its form leaves a lasting rearrangement of the film.", "LAK": 0.69, "HSE06": 0.69}, {"member": "cell 2, site 103, O 169 (Ga3)", "note": "Its form lies over another that a wider search found at its site.", "LAK": 0.4}, {"member": "cell 2, site 103, from a later search, O 169 (Ga3)"}, {"r²SCAN": 0.49, "LAK": 0.51, "HSE06": 0.49}, {"member": "cell 2, site 148, O 150 (Ga3)", "r²SCAN": 0.53}, {"r²SCAN": 0.23, "LAK": 0.24, "HSE06": 0.23}, {"note": "Its form leaves a lasting rearrangement of the film.", "r²SCAN": 0.57, "LAK": 0.6, "HSE06": 0.6}, {"member": "cell 3, site 144, O 159 (Ga3)", "note": "Its form leaves a lasting rearrangement of the film. Its form lies over another that a wider search found at its site. Its form relaxes to another structure in HSE06.", "r²SCAN": 0.01, "LAK": 0.03, "HSE06": 0.02}, {"member": "cell 3, site 144, from a later search, O 130 (Ga3)", "note": "Its form leaves a lasting rearrangement of the film.", "r²SCAN": 0.25, "HSE06": 0.26}, {"member": "cell 3, site 148, O 72 (Ga3)", "note": "Its form leaves a lasting rearrangement of the film.", "r²SCAN": 0.24, "LAK": 0.24, "HSE06": 0.26}, {"member": "cell 3, site 165, O 78 (Ga3)", "r²SCAN": 0.71, "HSE06": 0.73}, {"note": "Its form leaves a lasting rearrangement of the film. Its form lies over another that a wider search found at its site.", "r²SCAN": 0.32, "LAK": 0.33, "HSE06": 0.34}, {"note": "Its form leaves a lasting rearrangement of the film. Its form relaxes to another structure in HSE06."}, {"member": "cell 4, site 168, O 101 (Ga3)", "note": "Its form leaves a lasting rearrangement of the film.", "LAK": 0.73, "HSE06": 0.75}, {"note": "Its form leaves a lasting rearrangement of the film.", "r²SCAN": 0.0, "LAK": -0.02, "HSE06": 0.01}, {"member": "cell 4, site 93, O 99 (Ga3)", "r²SCAN": 0.22, "LAK": 0.23, "HSE06": 0.23}, {"r²SCAN": 0.61, "HSE06": 0.63}, {"note": "Its form lies over another that a wider search found at its site.", "r²SCAN": 0.0, "LAK": 0.01, "HSE06": 0.01}, {"note": "Its form lies over another that a wider search found at its site."}, {"member": "cell 5, site 136, O 88 (Ga3)", "LAK": 0.71, "HSE06": 0.7}, {"member": "cell 5, site 165, O 80 (Ga3)", "r²SCAN": 0.75, "LAK": 0.75}, {"member": "cell 6, site 102, O 173 (Ga3)", "r²SCAN": 0.43, "LAK": 0.45, "HSE06": 0.45}, {"note": "Its form lies over another that a wider search found at its site.", "r²SCAN": 0.08, "LAK": 0.08, "HSE06": 0.09}, {"note": "Its form leaves a lasting rearrangement of the film. Its form lies over another that a wider search found at its site.", "r²SCAN": 0.08, "LAK": 0.08, "HSE06": 0.09}, {"member": "cell 6, site 126, O 118 (Ga3)", "r²SCAN": 0.65}, {"member": "cell 6, site 144, O 113 (Ga3)", "note": "Its form leaves a lasting rearrangement of the film. Its form lies over another that a wider search found at its site.", "r²SCAN": 0.07, "LAK": 0.1, "HSE06": 0.08}, {"member": "cell 6, site 144, from a later search, O 113 (Ga2)", "r²SCAN": -1.15, "LAK": -1.13, "HSE06": -1.19}, {"member": "cell 7, site 131, O 159 (Ga4)", "note": "Its form leaves a lasting rearrangement of the film.", "r²SCAN": 0.11, "LAK": 0.11, "HSE06": 0.1}, {"member": "cell 7, site 166, O 126 (Ga2)", "note": "Its form leaves a lasting rearrangement of the film.", "r²SCAN": -0.61, "LAK": -0.6, "HSE06": -0.63}, {"note": "Its form leaves a lasting rearrangement of the film."}, {"note": "Its form leaves a lasting rearrangement of the film.", "r²SCAN": 1.05, "LAK": 1.05, "HSE06": 1.07}, {"member": "cell 8, site 121, O 78 (Ga3)", "r²SCAN": 0.66, "LAK": 0.68, "HSE06": 0.71}, {"member": "cell 8, site 129, O 79 (Ga3)", "r²SCAN": 1.13, "LAK": 1.15, "HSE06": 1.18}, {"member": "cell 8, site 156, O 151 (Ga3)", "r²SCAN": -0.68, "LAK": -0.68, "HSE06": -0.68}, {"member": "cell 8, site 83, O 100 (Ga3)", "r²SCAN": -0.65, "HSE06": -0.66}]}, {"quantity": "the O 1s shift of the most changed O within 4 Å at charge 0, with the hole, in eV", "methods_and_checks": ["Plane-wave PAW DFT in VASP 6.6.1, with the potentials In_d, Ga_d_GW, Zn, O and H, at 450 eV, in a periodic amorphous cell of about 72 metal atoms, made self-consistent at the one k-point (¼, ¼, ¼). Each run begins with a rough one in PBEsol, which in a charged cell gives a BRMIX warning, as it starts from neutral atoms. Every run is a single point at a structure that r²SCAN relaxed in our DFT code, in a cell that a learned potential had quenched. A defect's structure is a minimum from a search about one site. It needn't be the lowest there, nor its charge the stable one. The cell has one defect for about 100 O, and a uniform background cancels any charge. Its O are matched to the perfect film's by the least movement, which also names any vacant site, and a distance from the defect is from the nearest of that site and its H. r²SCAN and LAK are meta-GGAs, and HSE06 is a screened hybrid. A shift is a core electron's binding energy, as XPS sees it, less its element's mean in the perfect cell. An initial-state shift has no hole, and is that of the depth of r²SCAN's 1s level, for the metals too. A shift with the hole comes from the cost in total energy of taking an electron from one atom's O 1s, In 3d, Ga 2p or Zn 2p shell and out of the cell, while the valence electrons relax, without spin, and the atoms and the other core electrons are held. That cost less the 1s level's depth is set against its mean over eight O, or two atoms of that metal, drawn at random from the perfect cell, and the difference is added to the initial-state shift. A defect's cell is aligned with the perfect one on the levels of the half of the atoms that lie furthest from the defect. The atoms described are any hydroxyl's O, the nearest metal to any H on metal and, where electrons are trapped, the nearby metal or pair of metals whose spheres gain most s electrons in r²SCAN. Beside an H, those must also match the metals that hold the electrons in our DFT code. If that leaves no O or no metal, the most changed one is added, which is that within 4 Å whose 1s level the defect moves most, up or down. In, Ga and Zn count as bonded to O within 2.65, 2.35 and 2.5 Å, and to H within 2.45, 2.2 and 2.25, and H to O within 1.3. An initial-state shift can have the wrong sign beside a defect: in our first 450 or so defects, r²SCAN's hole added 0.4 to 1.0 eV at a hydroxyl, and took 0.3 to 1.0 eV from a metal with trapped electrons, 0.2 ± 0.1 from a hydride's metal and 0.1 ± 0.2 from an O beside a vacancy. Beside a charged defect that was alone, with no free carriers, the shifts would be roughly 0.2 eV higher for each positive charge and lower for each negative one, which can be 100% of them, and that isn't added. The few drawn atoms leave the zero of the shifts with a hole unsure by about 0.04 eV, or 8% of a shift of 0.5 eV. In five defects' cells, a cutoff of 600 eV or four k-points moved r²SCAN's shifts by at most 0.01 eV, or 2% of their mean size. Between gases, such shifts were within about 5% of those of PySCF with all electrons, though each metal had only two or three gases. No larger cell was tried, and no second code has repeated a film. Against hydroxyls' measured O 1s shifts in eight crystalline hydroxides and oxyhydroxides, r²SCAN's were 14% (0.16 eV) off on average, mostly too small, which passes our bar of 25%. LAK's and HSE06's were 12% off. In amorphous InGaZnO₄, ZnGa₂O₄ and ZnAl₂O₄, seven separations of O 1s from a metal's line, less the same in that metal's own oxide, were 92% (0.23 eV) off in r²SCAN, which misses that bar, though the sources themselves scatter by 0.1 to 0.3 eV. The shifts of metal–metal bonds in GaSe and InSe had the right sign and were 33% too small, but are too few for a test. No shift at a vacancy or a hydride was checked."], "members": [{"member": "cell 1, site 107, O 83 (Ga3)", "note": "Its form leaves a lasting rearrangement of the film.", "r²SCAN": -0.24, "LAK": -0.23, "HSE06": -0.25}, {"member": "cell 1, site 108, O 160 (Ga3)", "r²SCAN": -0.66, "LAK": -0.66, "HSE06": -0.68}, {"member": "cell 1, site 178, O 94 (Ga3)", "r²SCAN": -0.1, "LAK": -0.12, "HSE06": -0.12}, {"member": "cell 1, site 80, O 101 (Ga3)", "note": "Its form leaves a lasting rearrangement of the film.", "r²SCAN": 0.48, "LAK": 0.49, "HSE06": 0.5}, {"member": "cell 2, site 103, O 177 (Ga3)", "r²SCAN": 0.73, "LAK": 0.75, "HSE06": 0.75}, {"r²SCAN": 0.11, "LAK": 0.09, "HSE06": 0.09}, {"member": "cell 2, site 148, O 143 (Ga3)", "note": "Its form leaves a lasting rearrangement of the film.", "r²SCAN": -0.42, "LAK": -0.45, "HSE06": -0.45}, {"member": "cell 2, site 154, O 111 (Ga2)", "r²SCAN": -0.9, "LAK": -0.89, "HSE06": -0.94}, {"LAK": 0.63, "HSE06": 0.65}, {"member": "cell 3, site 144, O 153 (Ga3)", "note": "Its form leaves a lasting rearrangement of the film.", "r²SCAN": -0.86, "LAK": -0.88, "HSE06": -0.89}, {"member": "cell 3, site 148, O 94 (Ga3)", "r²SCAN": 0.01, "LAK": 0.01, "HSE06": 0.01}, {"member": "cell 3, site 165, O 147 (Ga2)", "r²SCAN": -0.8, "HSE06": -0.82}, {"r²SCAN": 0.69, "LAK": 0.69, "HSE06": 0.73}, {"member": "cell 4, site 168, O 162 (Ga3)", "LAK": 0.55, "HSE06": 0.55}, {"r²SCAN": 0.33, "LAK": 0.34, "HSE06": 0.32}, {"note": "Its form leaves a lasting rearrangement of the film. Its form lies over another that a wider search found at its site.", "r²SCAN": -0.02, "LAK": -0.04, "HSE06": -0.01}, {"member": "cell 4, site 93, O 131 (Ga3)", "r²SCAN": 0.46, "LAK": 0.49, "HSE06": 0.48}, {"r²SCAN": 0.13, "LAK": 0.15, "HSE06": 0.14}, {"member": "cell 5, site 136, O 172 (Ga3)", "note": "Its form leaves a lasting rearrangement of the film."}, {"member": "cell 5, site 165, O 93 (Ga3)", "r²SCAN": -0.82, "LAK": -0.82, "HSE06": -0.85}, {"member": "cell 6, site 102, O 165 (Ga3)", "r²SCAN": 0.0, "LAK": 0.01, "HSE06": 0.0}, {"r²SCAN": 0.41, "LAK": 0.44, "HSE06": 0.41}, {"member": "cell 6, site 126, O 118 (Ga3)", "r²SCAN": -0.32, "LAK": -0.35, "HSE06": -0.33}, {"member": "cell 6, site 144, O 143 (Ga3)", "r²SCAN": 0.01, "LAK": -0.01, "HSE06": 0.0}, {"member": "cell 7, site 131, O 159 (Ga3)", "r²SCAN": 0.41, "LAK": 0.4, "HSE06": 0.41}, {"member": "cell 7, site 166, O 136 (Ga3)", "r²SCAN": 0.2, "LAK": 0.17, "HSE06": 0.2}, {"LAK": -0.31, "HSE06": -0.32}, {"r²SCAN": 0.37, "LAK": 0.36}, {"member": "cell 8, site 121, O 153 (Ga3)", "r²SCAN": -0.1, "LAK": -0.11, "HSE06": -0.1}, {"member": "cell 8, site 129, O 79 (Ga3)", "r²SCAN": 0.06, "LAK": 0.03, "HSE06": 0.06}, {"member": "cell 8, site 156, O 170 (Ga3)", "r²SCAN": 0.73, "LAK": 0.75}, {"member": "cell 8, site 83, O 159 (Ga3)", "r²SCAN": 0.74, "LAK": 0.74}]}, {"quantity": "the Ga 2p shift of a metal that gains s electrons but holds little of the trapped ones at charge 0, with the hole, in eV", "methods_and_checks": ["Plane-wave PAW DFT in VASP 6.6.1, with the potentials In_d, Ga_d_GW, Zn, O and H, at 450 eV, in a periodic amorphous cell of about 72 metal atoms, made self-consistent at the one k-point (¼, ¼, ¼). Each run begins with a rough one in PBEsol, which in a charged cell gives a BRMIX warning, as it starts from neutral atoms. Every run is a single point at a structure that r²SCAN relaxed in our DFT code, in a cell that a learned potential had quenched. A defect's structure is a minimum from a search about one site. It needn't be the lowest there, nor its charge the stable one. The cell has one defect for about 100 O, and a uniform background cancels any charge. Its O are matched to the perfect film's by the least movement, which also names any vacant site, and a distance from the defect is from the nearest of that site and its H. r²SCAN and LAK are meta-GGAs, and HSE06 is a screened hybrid. A shift is a core electron's binding energy, as XPS sees it, less its element's mean in the perfect cell. An initial-state shift has no hole, and is that of the depth of r²SCAN's 1s level, for the metals too. A shift with the hole comes from the cost in total energy of taking an electron from one atom's O 1s, In 3d, Ga 2p or Zn 2p shell and out of the cell, while the valence electrons relax, without spin, and the atoms and the other core electrons are held. That cost less the 1s level's depth is set against its mean over eight O, or two atoms of that metal, drawn at random from the perfect cell, and the difference is added to the initial-state shift. A defect's cell is aligned with the perfect one on the levels of the half of the atoms that lie furthest from the defect. The atoms described are any hydroxyl's O, the nearest metal to any H on metal and, where electrons are trapped, the nearby metal or pair of metals whose spheres gain most s electrons in r²SCAN. Beside an H, those must also match the metals that hold the electrons in our DFT code. If that leaves no O or no metal, the most changed one is added, which is that within 4 Å whose 1s level the defect moves most, up or down. In, Ga and Zn count as bonded to O within 2.65, 2.35 and 2.5 Å, and to H within 2.45, 2.2 and 2.25, and H to O within 1.3. An initial-state shift can have the wrong sign beside a defect: in our first 450 or so defects, r²SCAN's hole added 0.4 to 1.0 eV at a hydroxyl, and took 0.3 to 1.0 eV from a metal with trapped electrons, 0.2 ± 0.1 from a hydride's metal and 0.1 ± 0.2 from an O beside a vacancy. Beside a charged defect that was alone, with no free carriers, the shifts would be roughly 0.2 eV higher for each positive charge and lower for each negative one, which can be 100% of them, and that isn't added. The few drawn atoms leave the zero of the shifts with a hole unsure by about 0.04 eV, or 8% of a shift of 0.5 eV. In five defects' cells, a cutoff of 600 eV or four k-points moved r²SCAN's shifts by at most 0.01 eV, or 2% of their mean size. Between gases, such shifts were within about 5% of those of PySCF with all electrons, though each metal had only two or three gases. No larger cell was tried, and no second code has repeated a film. Against hydroxyls' measured O 1s shifts in eight crystalline hydroxides and oxyhydroxides, r²SCAN's were 14% (0.16 eV) off on average, mostly too small, which passes our bar of 25%. LAK's and HSE06's were 12% off. In amorphous InGaZnO₄, ZnGa₂O₄ and ZnAl₂O₄, seven separations of O 1s from a metal's line, less the same in that metal's own oxide, were 92% (0.23 eV) off in r²SCAN, which misses that bar, though the sources themselves scatter by 0.1 to 0.3 eV. The shifts of metal–metal bonds in GaSe and InSe had the right sign and were 33% too small, but are too few for a test. No shift at a vacancy or a hydride was checked."], "members": [{"r²SCAN": -0.61}, {"r²SCAN": 0.22, "LAK": 0.23, "HSE06": 0.2}]}]}